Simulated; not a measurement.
{"formula": "NiAuIn", "space_group": "Imma", "property": "band gap", "method": {"name": "HSE06, without phonons or spin–orbit coupling", "program": "dft", "known_error": "In our tests HSE06 closed several narrow gaps, of up to 0.3 eV, and an optical one of 0.75 eV. A zero can also be false where the real crystal has a lower symmetry."}, "values": {"band_gap_eV": 0.0, "band_gap_with_spin_orbit_eV": null}, "structure": {"cell": {"a": 5.532, "b": 6.639, "c": 5.979}, "sites": [["Ni", "4c", 0.25, 0.25, 0.25], ["Au", "4a", 0, 0, 0], ["In", "4b", 0, 0, 0.5]], "relaxed_in": "r²SCAN", "starting_structure": "a calculated one from the Alexandria database"}, "ground_state": {"method": "r²SCAN", "program": "dft", "energy_above_hull_meV_per_atom": 24, "band_gap_eV": 0.0, "band_gap_with_spin_orbit_eV": 0.0, "magnetic_order": "none"}, "notes_on_the_results": {"notes": ["HSE06 with spin–orbit coupling wasn't run, since so plain a metal would have no gap with it either."]}, "run_times": {"this_property": ["HSE06 single point with band energies (6 atoms, 5×5×5 k-mesh, bands at 15 k-points): 23 s on 16 vCPUs (Intel Xeon)."]}}